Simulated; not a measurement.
{"formula": "Ru2TiSi", "space_group": "Fm-3m", "property": "relaxed structure and ground state", "method": {"name": "r²SCAN+rVV10", "program": "dft", "in_general": "The crystal is relaxed with density functional theory in a plane-wave PAW code, using r²SCAN+rVV10, with spin. That is r²SCAN, a meta-GGA functional, with the nonlocal rVV10 term for dispersion forces. DFT starts from a learned potential's guess (PET-MAD or PET-OMat) where that lies near the starting structure, and from the starting structure too where the guess goes far. A few collinear magnetic orders are tried wherever a moment survives, and the relaxation keeps the starting symmetry unless such an order lowers it. All this is at 0 K, for perfectly ordered crystals, without zero-point energy, spin–orbit coupling or a Hubbard U."}, "structure": {"cell": {"a": 5.947}, "sites": [["Ru", "8c", 0.25, 0.25, 0.25], ["Ti", "4a", 0, 0, 0], ["Si", "4b", 0.5, 0.5, 0.5]], "relaxed_in": "r²SCAN+rVV10", "starting_structure": "a calculated one from the Materials Cloud three-dimensional crystals database, as copied in the data set Massive Atomic Diversity", "before_relaxation": {"space_group": "Fm-3m", "cell": {"a": 5.933}, "sites": [["Ru", "8c", 0.25, 0.25, 0.25], ["Ti", "4a", 0, 0, 0], ["Si", "4b", 0.5, 0.5, 0.5]]}}, "values": {"volume_Å3_per_atom": 13.15, "density_g_per_cm3": 8.78, "formation_energy_eV_per_atom": -0.976, "cohesive_energy_eV_per_atom": 6.76, "band_gap_eV": 0.09, "least_direct_gap_eV": 0.71, "magnetic_order": "none"}, "notes_on_the_results": {"notes": ["Relaxed Ru₂TiSi: space group Fm-3m, 4 atoms in the primitive cell, 13.15 Å³ per atom, 8.78 g/cm³", "Neighbours: Ru has 4 Si at 2.58 Å, 4 Ti at 2.58 Å and 6 Ru at 2.97 Å. Ti has 8 Ru at 2.58 Å and 6 Si at 2.97 Å. Si has 8 Ru at 2.58 Å and 6 Ti at 2.97 Å.", "Formation energy: −0.976 eV per atom, from hcp Ru (space group P6_3/mmc), ω-Ti (space group P6/mmm, lower in r²SCAN+rVV10 than its usual form) and Si (space group Fd-3m).", "Cohesive energy: 6.76 eV per atom, from free atoms. The elements' own are Ru 6.69, Ti 4.92, Si 4.82. The calculated values leave out spin–orbit coupling, which lowers the cohesive energy of this crystal by 0.11 eV per atom, to 6.65. That estimate has only the changes in the elements' own cohesive energies.", "Magnetism: no moments. No lower state came from starting with parallel spins.", "Band gap (r²SCAN+rVV10): 0.09 eV, indirect, from Γ to X. The least direct gap is 0.71 eV, at Γ."]}, "run_times": {"this_calculation": ["The learned potential PET-MAD, first guess at the structure, which DFT may not use (4 atoms): 12 s on 4 vCPUs (Intel Xeon).", "r²SCAN+rVV10 single point, 5 runs (4 atoms): from 3 s (6×6×6 k-mesh, spin-polarised) to 4 s (9×9×9 k-mesh, spin-polarised, light settings) on 4 vCPUs (AMD EPYC), summing to 16 s.", "r²SCAN+rVV10 relaxation (4 atoms, 7×7×7 k-mesh, 5 steps): 3 s on 4 vCPUs (AMD EPYC).", "r²SCAN+rVV10 relaxation (4 atoms, 16×16×16 k-mesh, 4 steps): 4 s on 16 vCPUs (AMD EPYC).", "r²SCAN+rVV10 single point with band energies, 2 runs (4 atoms, 1,024 k-points): 3 s (bands at 5 k-points) and 4 s (bands at 145 k-points) on 4 vCPUs (AMD EPYC).", "Together these used 3.6 vCPU-minutes."]}}